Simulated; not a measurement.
{"formula": "GeCl4", "space_group": "P2_1/c", "property": "effective masses", "method": {"name": "r²SCAN+rVV10 without spin–orbit coupling or phonons, as the bare bands' conductivity masses, averaged over each edge's carriers at 300 K", "program": "The DFT code and BoltzTraP2 26.3.1"}, "notes": ["A carrier's mass is the harmonic mean over directions.", "The distance to the next band is the least at one k-point, among the states within 0.1 eV of the edge.", "A density-of-states mass gives the effective density of states at 300 K, and can lie under the conductivity mass where a band isn't parabolic.", "Coordinates of k are in the reciprocal axes of the conventional cell.", "The remaining notes are on the crystal's structure and ground state.", "In a crystal of molecules, the gap in r²SCAN+rVV10 was typically 35 to 45% narrower than by G₀W₀ in our tests."], "caution": "Some of these results are doubtful; see the notes after them.", "structure": {"cell": {"a": 9.487, "b": 6.345, "c": 9.565, "beta": 102.28}, "sites": [["Ge", "4e", 0.2481, 0.0764, 0.3646], ["Cl", "4e", 0.0683, 0.0729, 0.1902], ["Cl", "4e", 0.1942, 0.5811, 0.0409], ["Cl", "4e", 0.3087, 0.1089, 0.9214], ["Cl", "4e", 0.4231, 0.5807, 0.8047]], "relaxed_in": "r²SCAN+rVV10", "starting_structure": "a measured one from the Crystallography Open Database"}, "values": {"electron_mass_mₑ": 1.5, "electron_masses_by_direction_mₑ": {"along [101]": 1.1, "along b": 1.7, "along [10−1]": 1.7}, "electron_density_of_states_mass_mₑ": 1.3, "effective_density_of_conduction_states_at_300_K_per_cm3": 3.6e+19, "conduction_bottom_at": "Γ", "distance_to_the_next_conduction_band_eV": 0.15, "hole_mass_mₑ": 8.6, "hole_masses_by_direction_mₑ": {"at 9° from the normal to the bc plane": 6.7, "along b": 9.0, "at 9° from c": 11}, "hole_density_of_states_mass_mₑ": 9.7, "effective_density_of_valence_states_at_300_K_per_cm3": 7.6e+20, "valence_top_at": "zone-boundary point k = (0.5, 0, 0)", "distance_to_the_next_valence_band_eV": 0.0}, "ground_state": {"method": "r²SCAN+rVV10", "program": "dft", "energy_above_hull_meV_per_atom": 0, "magnetic_order": "none"}, "notes_on_the_results": {"notes": ["A check of the slopes at some points suggests that the interpolation makes the holes about 14% too heavy.", "The remaining notes are on the crystal's structure and ground state.", "Its volume ends 5% smaller than in the measured structure from which it began. The calculation leaves out thermal and zero-point expansion."], "on_the_method": {"known_error": "We have no test on crystals of molecules or on bands as narrow as its holes', whose masses depend strongly on the functional, and whose real carriers often hop as small polarons."}}, "run_times": {"this_property": ["r²SCAN+rVV10 single point with band energies, 5 runs (20 atoms, 18 k-points): from 8 s (bands at 39 k-points) to 39 s (bands at 320 k-points) on 16 vCPUs (AMD EPYC), summing to 2.2 min.", "BoltzTraP2, band interpolation and Boltzmann transport (20 atoms, 20 bands, 435 irreducible k-points): 7 s on 4 vCPUs (AMD EPYC).", "Together these used 36 vCPU-minutes."]}}